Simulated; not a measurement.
{"formula": "SrMg2N2", "space_group": "P-3m1", "property": "Seebeck coefficient against doping and temperature", "of": {"carriers": "holes"}, "method": {"name": "Boltzmann equation at a constant relaxation time, on r²SCAN's bands with spin–orbit coupling", "program": "The DFT code and BoltzTraP2 26.3.1"}, "notes": ["BoltzTraP2 interpolated the bands from 281 k-points that symmetry leaves distinct, and misses further points near the edges by about 2 meV.", "Each mass is that of one parabolic band with as many holes and the same conductivity or Seebeck coefficient.", "The values without an axis are for grains of all orientations side by side.", "While one sign of carrier conducts, the coefficient depends on how the relaxation time changes with energy, and not on its length. The second set of values has scattering in proportion to the density of states, which in doped crystals missed measurements by more, nearly always falling short, and sometimes had the wrong sign.", "Doping only moves the Fermi level in the static crystal's bands, which is crude at 10²¹ per cm³. Phonon drag and polarons are left out, and whether the crystal can be so doped or so heated isn't calculated.", "The remaining notes are on the crystal's structure and ground state.", "The gap in r²SCAN is typically 20 to 30% too narrow, by our tests."], "caution": "Some of these results are doubtful; see the notes after them.", "values": {"net_doping_per_cm3": [1e+18, 1e+19, 1e+20, 1e+21], "seebeck_coefficient_microvolt_per_K": {"300 K": [684, 486, 291, 121], "600 K": [785, 587, 390, 204], "900 K": [844, 646, 448, 256]}, "seebeck_coefficient_with_scattering_by_density_of_states_microvolt_per_K": {"300 K": [595, 399, 218, 78], "600 K": [710, 512, 317, 138], "900 K": [771, 572, 375, 187]}, "seebeck_coefficient_by_axis_microvolt_per_K": {"a": {"300 K": [687, 489, 294, 121], "600 K": [785, 587, 390, 203], "900 K": [843, 644, 447, 254]}, "c": {"300 K": [675, 478, 286, 120], "600 K": [785, 587, 390, 206], "900 K": [848, 650, 452, 261]}}, "conductivity_over_relaxation_time_1e18_per_ohm_m_s": {"300 K": [0.021, 0.21, 2.1, 20], "600 K": [0.019, 0.19, 1.9, 19], "900 K": [0.018, 0.18, 1.8, 17]}, "conductivity_over_relaxation_time_by_axis_1e18_per_ohm_m_s": {"a": {"300 K": [0.022, 0.22, 2.2, 21], "600 K": [0.02, 0.2, 2.0, 20], "900 K": [0.019, 0.19, 1.9, 18]}, "c": {"300 K": [0.019, 0.19, 1.9, 18], "600 K": [0.017, 0.17, 1.7, 17], "900 K": [0.016, 0.16, 1.6, 16]}}, "fermi_level_below_the_valence_band_top_eV": {"300 K": [-0.13, -0.07, 0.0, 0.09], "600 K": [-0.33, -0.21, -0.09, 0.05], "900 K": [-0.55, -0.37, -0.19, 0.0]}, "conductivity_mass_in_electron_masses": {"300 K": [1.4, 1.4, 1.4, 1.4], "600 K": [1.5, 1.5, 1.5, 1.5], "900 K": [1.6, 1.6, 1.6, 1.6]}, "seebeck_mass_in_electron_masses": {"300 K": [4.4, 4.4, 4.4, 4.6], "600 K": [4.8, 4.8, 4.8, 5.0], "900 K": [5.0, 5.0, 5.1, 5.1]}, "highest_power_factor_over_relaxation_time_1e10_W_per_m_K2_s": {"300 K": 29, "600 K": 78, "900 K": 110}, "doping_at_that_power_factor_per_cm3": {"300 K": 1e+21, "600 K": 1e+21, "900 K": 1e+21}, "seebeck_coefficient_at_that_power_factor_microvolt_per_K": {"300 K": 123, "600 K": 204, "900 K": 256}, "gap_of_these_bands_eV": 2.41}, "structure": {"cell": {"a": 3.612, "c": 6.346}, "sites": [["Sr", "1a", 0, 0, 0], ["Mg", "2d", "1/3", "2/3", 0.3694], ["N", "2d", "1/3", "2/3", 0.7195]], "relaxed_in": "r²SCAN", "starting_structure": "a calculated one from the Materials Project"}, "ground_state": {"method": "r²SCAN", "program": "dft", "energy_above_hull_meV_per_atom": 0, "magnetic_order": "none"}, "notes_on_the_results": {"notes": ["The bands have a gap of 2.41 eV, against a gap of 2.42 eV without spin–orbit coupling.", "Within 0.3 eV of their top, the valence bands have maxima at Γ (one valley, shared by 2 bands) and at Γ (one valley, 0.04 eV lower).", "The highest power factor is sought among the dopings of 10¹⁷ to 10²¹ per cm³ that give the coefficient the carriers' own sign, and leave the Fermi level within 0.5 eV of the gap. At 600 and 900 K it is still rising at one of those limits."], "on_the_method": {"known_error": "In our only tests with gaps over 1 eV in r²SCAN, on three oxides and TiCoSb, whose gaps reach 2.2 eV, it fell short of all 14 measured coefficients, typically by a third."}}, "run_times": {"this_property": ["r²SCAN+SOC single point with band energies, 2 runs (5 atoms, 196 k-points): 11 s (bands at 53 k-points) and 16 s (bands at 72 k-points) on 4 vCPUs (AMD EPYC).", "r²SCAN+SOC single point with band energies (5 atoms, 196 k-points, bands at 192 k-points): 11 s on 16 vCPUs (AMD EPYC).", "BoltzTraP2, band interpolation and Boltzmann transport (5 atoms, 6 bands, 281 irreducible k-points): 11 s on 4 vCPUs (AMD EPYC).", "BoltzTraP2, band interpolation and search for valleys (5 atoms, 6 bands, 281 irreducible k-points): 6 s on 4 vCPUs (AMD EPYC).", "Together these used 5.9 vCPU-minutes."]}}